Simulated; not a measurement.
{"series": "Selective deposition: each precursor, with no inhibitor, on two surfaces. The first is Mo(110), with half a layer of O in threefold hollows (2×1), and the second is amorphous SiO₂ with 4.1 OH per nm²", "what_changes": "the precursor", "about": "These values are gathered from the members' own records, and the series may have further members that aren't given here. A pair of members is compared in the methods that have both. The methods disagree on it if two put it in opposite orders, each by more than any stated margin, and it's otherwise too close to tell if one is within that margin. Signs are counted likewise. A percentage is null where the mean size is within the margin. Agreement between methods doesn't show that they're right.", "quantities": [{"quantity": "log₁₀ of the precursor's uptake on the first surface over that on the second, at 250 °C", "methods_and_checks": ["Plane-wave PAW DFT, on periodic slabs. Learned potentials quenched any glass and proposed the poses and paths, and r²SCAN+rVV10 refined the lowest, so it gives the structures, bond lengths and charges. The other functionals' energies are single points on those structures, with hybrids only where the slab has a gap. A lower pose or path may exist, and only a few sorts of first reaction were searched. Rates are by transition-state theory, with the precursor at 10 Pa, and some vibrations only estimated. They can't exceed the collisions, so methods that reach that limit agree whatever their barriers. The precursor's uptake is how often an empty site gains it for at least a second. Where the bound molecule stays that long, every collision is assumed to count, less any that a calculated saddle before that state turns back. Otherwise it's the collisions times the chance of its likeliest reaction that leaves its central atom there. It has a range where a product can fall back or carry that atom off, or where the whole molecule, if it ignored its neighbours, would fill most sites but leaves within a second, as the further step that uses that state up takes a second or no time. Where r²SCAN+rVV10 has a by-product leave within that second, its calculated exit is the further step, and gives no range. A method that gives a member such a range has no value for it, so the tallies leave it out, and can overstate the agreement. An H that splits off on a metal is assumed not to return. rev-vdW-DF2 and optB88-vdW are close kin, so their agreement shows little. A star marks what is bound to the surface, and ·H a molecule or ligand that has taken up a hydrogen. This method's transition states missed our check against measurements: r²SCAN+rVV10 put 18 of 19, mostly of small molecules on silicon and metals, lower against the gas than experiments do, and was off by 0.38 eV on average (76% of their mean size, or 3.7 decades in a rate at 250 °C), and rev-vdW-DF2 by 0.30 eV (59%). A second check judged r²SCAN+rVV10's mean errors by pass marks that we fixed beforehand. Its measurements are mostly of small molecules, and its desorptions mostly of weakly bound ones, near 200 K. The 55 free-energy barriers to desorption from metals were 22% off, mostly too high, which passes, but is no better than guessing one value for all (rev-vdW-DF2 was 30% off, mostly too low, and misses). Without Au and Ag r²SCAN+rVV10's error is 32%, which would miss. The 31 on bare oxides and graphite were 18% off, which passes (rev-vdW-DF2 was 29% off, and misses). The 20 prefactors of desorption were 1.5 decades off, mostly too high, which only just passes, but is no better than guessing one value for all. The 16 free-energy barriers to a first reaction on metals were 26% off, mostly too low, which misses (rev-vdW-DF2 was 26% off, mostly too low, and misses). The 14 free-energy barriers to a layer's decomposition on metals were 51% off, mostly too high, which misses, and is no better than guessing one value for all (rev-vdW-DF2 was 50% off, and misses). The worst was four times too high, in a perfect layer that left its fragments no free site, and 3 more layers gave no value. The 10 chances that a precursor reacts at a collision were 4.2 decades off, too high in 8, which misses, and is no better than guessing one value for all (rev-vdW-DF2 was 4.0 decades off, too high in 8, and misses). About half of those references are our estimates from the dose that saturates a face, whereas the calculation is for its best site. The 12 chances that H₂ or CH₄ reacts at a collision with a metal were 1.6 decades off, too high in 12, which passes (rev-vdW-DF2 was 1.0 decades off, too high in 10, and passes). The 43 full layers' densities were 27% off, which misses. On metals the outcome was right for 42 of 43 molecules that react on heating, and 18 of 27 that leave whole, which misses. Another 5 of its slowest cases hadn't ended. No rate was checked for a precursor of Mo, Ru or Hf, on a native oxide, or for any precursor on a layer. Such calculations failed our test of whether they predict a measured selectivity. A kinetic rule, which we fixed beforehand, turned their energies into a call of growth on one surface, on the other, or with no selectivity. It was right for 22 of 50 published cases (44%), where always saying “no selectivity” is right for 25. Of the 25 selective cases it got 6 and had 3 backwards, and it called 9 of the other 25 selective. Where all the functionals agreed it was right for 19 of 38. On 24 further cases it got 11, as does that same guess. This tests the slabs, the energies and that rule together, and says nothing of any one energy's accuracy. The simpler comparisons of rates that are given here weren't tested themselves, and neither they nor the methods' agreement should be read as a forecast of whether or where a film grows. Each surface is one small, ideal patch, which is taken to stay as it is. A rate is that of the most reactive site that was found, however scarce, so a face with few such sites can seem as reactive as one with many. Steps, grain boundaries, dirt, later reactions, the precursor's decomposition in the gas and the growth of nuclei are left out, so a ratio of first steps' rates isn't a film's selectivity."], "members": [{"member": "Hf(NEtMe)₄ [tetrakis(ethylmethylamido)hafnium]", "note": "By r²SCAN+rVV10, on O-covered Mo the precursor binds by 3.1 eV and stays, and is assumed to be taken up at every collision, which is an upper limit, as any barrier on its way in is left out. On O-covered Mo its bound state already has a bond far longer than in the gas, and so is partly reacted. On SiO₂ the precursor is taken up by reacting (O–H* + Hf(NEtMe)₄ → O–Hf(NEtMe)₃* + HNEtMe, with further changes of bonds), at about 10^4 s⁻¹. On SiO₂ DFT didn't search for a barrier on the way to that path's start, so the rate may be too high. Its calculated uptake is within tenfold on the two by all 3 methods. It's over 1 s⁻¹ on both by all 3 methods. Its binding on O-covered Mo has these doubts. The bound molecule comes within 2.7 Å of its periodic image, so its energy includes that contact. The bound molecule has a bond far longer than in the gas (Hf–N, by 21%), so it's only loosely called whole. Its reaction on SiO₂ has these doubts. Bonds other than its own changed too, and the energies include that.", "r²SCAN+rVV10": 0.0, "rev-vdW-DF2": 0.0, "optB88-vdW": 0.0}, {"member": "HfCl₄ [hafnium tetrachloride]", "note": "By r²SCAN+rVV10, on O-covered Mo the precursor binds by 2.4 eV and stays, and is assumed to be taken up at every collision, which is an upper limit, as any barrier on its way in is left out. On SiO₂ the precursor is taken up by reacting (O–H* + HfCl₄ → O–HfCl₃* + HCl), at about 10^4 s⁻¹. Its calculated uptake is within tenfold on the two by all 3 methods. It's over 1 s⁻¹ on both by all 3 methods.", "r²SCAN+rVV10": 0.0, "rev-vdW-DF2": 0.4, "optB88-vdW": 0.0}, {"member": "HfCp(NMe₂)₃ [(cyclopentadienyl)tris(dimethylamido)hafnium]", "note": "By r²SCAN+rVV10, on O-covered Mo the precursor is taken up by reacting (HfCp(NMe₂)₃ → Hf(C₅H₅)(NMe₂)₂* + NMe₂*), at about 10^4 s⁻¹. On O-covered Mo part of that reaction's way has no calculated top, so the rate may be too high. On SiO₂ the precursor is taken up by reacting (O–H* + HfCp(NMe₂)₃ → O–Hf(C₅H₅)(NMe₂)₂* + HNMe₂), at about 10^4 s⁻¹. Its calculated uptake is within tenfold on the two by all 3 methods. It's over 1 s⁻¹ on both by all 3 methods. Its binding on O-covered Mo has these doubts. The bound molecule comes within 2.7 Å of its periodic image, so its energy includes that contact. Its reaction on O-covered Mo has these doubts. On its path the molecule comes near its periodic image, so the values include that contact. Its reaction energy is that of a lower form of the product, to which no way was calculated. Its binding on SiO₂ has these doubts. One of its paths starts from a minimum at about -1.8 eV in r²SCAN+rVV10, which lies below the bound molecule but wasn't counted as whole. A molecule that settles there is held more firmly, and may face higher barriers, than is given.", "r²SCAN+rVV10": 0.0, "rev-vdW-DF2": -0.3, "optB88-vdW": 0.0}, {"member": "Mo(CO)₆ [hexacarbonylmolybdenum]", "note": "By r²SCAN+rVV10, on O-covered Mo the precursor is taken up by reacting (Mo(CO)₆ → Mo(CO)₅* + CO*), at about 10^-4 s⁻¹, or at about 10^4 s⁻¹ if that product, which can fall back, is used up at once. On O-covered Mo DFT didn't search for a barrier on the way to that path's start, so the rate may be too high. On SiO₂ the precursor is taken up by reacting (Mo(CO)₆ → Mo(CO)₅* + CO), at about 10^-5 s⁻¹. Its calculated uptake is left undecided between the two by all 3 methods."}, {"member": "MoCl₅ [molybdenum pentachloride]", "note": "By r²SCAN+rVV10, on O-covered Mo the precursor binds by 3.4 eV and stays, and is assumed to be taken up at every collision, which is an upper limit, as any barrier on its way in is left out. On O-covered Mo its bound state already has a bond far longer than in the gas, and so is partly reacted. On O-covered Mo the face has to rearrange to reach its bound state. On SiO₂ the precursor is taken up by reacting (O–H* + MoCl₅ → O–MoCl₄* + HCl), at about 10^3 s⁻¹. Its calculated uptake is at least tenfold faster on O-covered Mo by r²SCAN+rVV10 and rev-vdW-DF2, but within tenfold on the two by optB88-vdW. It's over 1 s⁻¹ on both by all 3 methods. Its binding on O-covered Mo has these doubts. The face has rearranged under the bound molecule, in that 2 of its Mo–O bonds parted. The binding includes that, and no barrier to it was searched for. The bound molecule has a bond far longer than in the gas (Mo–Cl, by 26%), so it's only loosely called whole. Its reaction on SiO₂ has these doubts. Another proposed path, which might be lower, came to nothing in DFT.", "r²SCAN+rVV10": 1.0, "rev-vdW-DF2": 2.0, "optB88-vdW": 0.0}, {"member": "MoOCl₄ [tetrachlorooxomolybdenum]", "note": "By r²SCAN+rVV10, on O-covered Mo the precursor binds by 3.4 eV and stays, and is assumed to be taken up at every collision, which is an upper limit, as any barrier on its way in is left out. On O-covered Mo its bound state already has a bond far longer than in the gas, and so is partly reacted. On SiO₂ the precursor is taken up by reacting (O–H* + MoOCl₄ → O–MoOCl₃* + HCl), at about 10^1 s⁻¹. On SiO₂ that reaction may have an easier way than the one that is given, so the rate may be too low. Its calculated uptake is at least tenfold faster on O-covered Mo by all 3 methods. It's over 1 s⁻¹ on both by all 3 methods. Its binding on O-covered Mo has these doubts. The bound molecule has a bond far longer than in the gas (Mo–Cl, by 27%), so it's only loosely called whole. The search for poses also met a reacted state (MoOCl₄ → MoOCl₂* + Cl* + Cl*) at about -4.5 eV in r²SCAN+rVV10, below the bound molecule and every product on the surface that is given. No path to it is given, so the molecule may be held more firmly than these values and rates suggest. Its reaction on SiO₂ has these doubts. Its top is that of an earlier step, on the one way that DFT traced back from its path's start, and another way might be lower.", "r²SCAN+rVV10": 2.7, "rev-vdW-DF2": 3.6, "optB88-vdW": 2.4}, {"member": "Ru(tmm)(CO)₃ [tricarbonyl(trimethylenemethane)ruthenium]", "note": "By r²SCAN+rVV10, on O-covered Mo the precursor is taken up by reacting (Ru(tmm)(CO)₃ → C₇H₅O₃Ru* + H*, by C–H scission, on the face's metal atoms), at about 10^-1 s⁻¹, or at about 10^4 s⁻¹ if the product of another path (Ru(tmm)(CO)₃ → Ru(CO)₃* + tmm*), which can fall back, is used up at once. On O-covered Mo that reaction may have an easier way than the one that is given, so the rate may be too low. On O-covered Mo that holds only if the H that it loses doesn't return. On SiO₂ the precursor is taken up by reacting (O–H* + Ru(tmm)(CO)₃ → O–Ru(CO)₃(tmm·H)*), at about 10^-4 s⁻¹. Its calculated uptake is at least tenfold faster on O-covered Mo by r²SCAN+rVV10, but left undecided between the two by rev-vdW-DF2 and optB88-vdW. Its binding on O-covered Mo has these doubts. The lowest pose, at -1.82 eV in r²SCAN+rVV10, has one of the molecule's own bonds open. It isn't taken as the bound molecule, as a reaction's path opens such a bond on its way. That can be easy, and a molecule that settles in that pose is held more firmly, and may face higher barriers, than is given. Its reaction on O-covered Mo has these doubts. Its saddle is very loose, or another motion's. Its reaction on SiO₂ has these doubts. Its reaction energy is that of a lower form of the product, to which no way was calculated."}, {"member": "RuCp₂ [bis(cyclopentadienyl)ruthenium]", "note": "By r²SCAN+rVV10, on O-covered Mo the precursor is taken up by reacting (RuCp₂ → C₁₀H₉Ru* + H*, by C–H scission, on the face's metal atoms), at about 10^1 s⁻¹. On O-covered Mo that holds only if the H that it loses doesn't return. On SiO₂ the precursor is taken up by reacting (O–H* + RuCp₂ → O–Ru(C₅H₅)* + CpH), at under 10^-10 s⁻¹. Its calculated uptake is at least tenfold faster on O-covered Mo by all 3 methods.", "r²SCAN+rVV10": 11.7}, {"member": "RuO₄ [ruthenium tetroxide]", "note": "By r²SCAN+rVV10, on O-covered Mo the precursor binds by 7.2 eV and stays, and is assumed to be taken up at every collision, which is an upper limit, as any barrier on its way in is left out. On O-covered Mo its bound state already has a bond far longer than in the gas, and so is partly reacted. On O-covered Mo the face has to rearrange to reach its bound state. On SiO₂ the precursor is taken up by reacting (O–H* + RuO₄ → O–RuO₃(OH)*), at under 10^-10 s⁻¹, or at about 10^-6 s⁻¹ if that product, which can fall back, is used up at once. Its calculated uptake is at least tenfold faster on O-covered Mo by all 3 methods. Its binding on O-covered Mo has these doubts. The face has rearranged under the bound molecule, in that 2 of its Mo–O bonds parted. The binding includes that, and no barrier to it was searched for. The bound molecule has a bond far longer than in the gas (Ru–O, by 22%), so it's only loosely called whole."}], "agreement": {"margin": 1.0, "all methods": {"on_each_member's_sign": {"agree": 1, "disagree": 0, "too_close_to_tell": 4}, "on_each_pair's_order": {"agree": 4, "disagree": 0, "too_close_to_tell": 6}}, "rev-vdW-DF2 against r²SCAN+rVV10": {"on_each_member's_sign": {"agree": 1, "disagree": 0, "too_close_to_tell": 4}, "on_each_pair's_order": {"agree": 4, "disagree": 0, "too_close_to_tell": 6}, "mean_difference": 0.4, "mean_absolute_difference_as_percent_of_the_mean_size": null, "mean_absolute_difference_in_changes_between_members_as_percent_of_their_mean_size": 54.7}, "optB88-vdW against r²SCAN+rVV10": {"on_each_member's_sign": {"agree": 1, "disagree": 0, "too_close_to_tell": 4}, "on_each_pair's_order": {"agree": 4, "disagree": 0, "too_close_to_tell": 6}, "mean_difference": -0.26, "mean_absolute_difference_as_percent_of_the_mean_size": null, "mean_absolute_difference_in_changes_between_members_as_percent_of_their_mean_size": 35.9}}}, {"quantity": "the precursor's binding energy on the first clean surface less that on the second, in eV, which is negative where the first binds it more strongly", "methods_and_checks": ["Plane-wave PAW DFT, on periodic slabs. Learned potentials quenched any glass and proposed the poses and paths, and r²SCAN+rVV10 refined the lowest, so it gives the structures, bond lengths and charges. The other functionals' energies are single points on those structures, with hybrids only where the slab has a gap. A lower pose or path may exist, and only a few sorts of first reaction were searched. This method's transition states missed our check against measurements: r²SCAN+rVV10 put 18 of 19, mostly of small molecules on silicon and metals, lower against the gas than experiments do, and was off by 0.38 eV on average (76% of their mean size, or 3.7 decades in a rate at 250 °C), and rev-vdW-DF2 by 0.30 eV (59%). A second check judged r²SCAN+rVV10's mean errors by pass marks that we fixed beforehand. Its measurements are mostly of small molecules, and its desorptions mostly of weakly bound ones, near 200 K. The 55 free-energy barriers to desorption from metals were 22% off, mostly too high, which passes, but is no better than guessing one value for all (rev-vdW-DF2 was 30% off, mostly too low, and misses). Without Au and Ag r²SCAN+rVV10's error is 32%, which would miss. The 31 on bare oxides and graphite were 18% off, which passes (rev-vdW-DF2 was 29% off, and misses). The 20 prefactors of desorption were 1.5 decades off, mostly too high, which only just passes, but is no better than guessing one value for all. The 16 free-energy barriers to a first reaction on metals were 26% off, mostly too low, which misses (rev-vdW-DF2 was 26% off, mostly too low, and misses). The 14 free-energy barriers to a layer's decomposition on metals were 51% off, mostly too high, which misses, and is no better than guessing one value for all (rev-vdW-DF2 was 50% off, and misses). The worst was four times too high, in a perfect layer that left its fragments no free site, and 3 more layers gave no value. The 10 chances that a precursor reacts at a collision were 4.2 decades off, too high in 8, which misses, and is no better than guessing one value for all (rev-vdW-DF2 was 4.0 decades off, too high in 8, and misses). About half of those references are our estimates from the dose that saturates a face, whereas the calculation is for its best site. The 12 chances that H₂ or CH₄ reacts at a collision with a metal were 1.6 decades off, too high in 12, which passes (rev-vdW-DF2 was 1.0 decades off, too high in 10, and passes). The 43 full layers' densities were 27% off, which misses. On metals the outcome was right for 42 of 43 molecules that react on heating, and 18 of 27 that leave whole, which misses. Another 5 of its slowest cases hadn't ended. No rate was checked for a precursor of Mo, Ru or Hf, on a native oxide, or for any precursor on a layer. These are calculated steps on ideal slabs, and no forecast of whether or where a film grows, even where the methods agree. A rule that we built on such steps called 22 of 50 published cases of selective deposition rightly (44%), where always saying “no selectivity” gets 25."], "members": [{"member": "Hf(NEtMe)₄ [tetrakis(ethylmethylamido)hafnium]", "note": "Its binding on O-covered Mo has these doubts. The bound molecule comes within 2.7 Å of its periodic image, so its energy includes that contact. The bound molecule has a bond far longer than in the gas (Hf–N, by 21%), so it's only loosely called whole.", "r²SCAN+rVV10": -1.41, "rev-vdW-DF2": -1.01, "optB88-vdW": -0.92}, {"member": "HfCl₄ [hafnium tetrachloride]", "r²SCAN+rVV10": -1.12, "rev-vdW-DF2": -1.02, "optB88-vdW": -0.92}, {"member": "HfCp(NMe₂)₃ [(cyclopentadienyl)tris(dimethylamido)hafnium]", "note": "Its binding on O-covered Mo has these doubts. The bound molecule comes within 2.7 Å of its periodic image, so its energy includes that contact. Its binding on SiO₂ has these doubts. One of its paths starts from a minimum at about -1.8 eV in r²SCAN+rVV10, which lies below the bound molecule but wasn't counted as whole. A molecule that settles there is held more firmly, and may face higher barriers, than is given.", "r²SCAN+rVV10": -0.69, "rev-vdW-DF2": -0.32, "optB88-vdW": -0.24}, {"member": "Mo(CO)₆ [hexacarbonylmolybdenum]", "r²SCAN+rVV10": -0.14, "rev-vdW-DF2": 0.11, "optB88-vdW": 0.39}, {"member": "MoCl₅ [molybdenum pentachloride]", "note": "Its binding on O-covered Mo has these doubts. The face has rearranged under the bound molecule, in that 2 of its Mo–O bonds parted. The binding includes that, and no barrier to it was searched for. The bound molecule has a bond far longer than in the gas (Mo–Cl, by 26%), so it's only loosely called whole.", "r²SCAN+rVV10": -2.28, "rev-vdW-DF2": -1.76, "optB88-vdW": -1.59}, {"member": "MoOCl₄ [tetrachlorooxomolybdenum]", "note": "Its binding on O-covered Mo has these doubts. The bound molecule has a bond far longer than in the gas (Mo–Cl, by 27%), so it's only loosely called whole. The search for poses also met a reacted state (MoOCl₄ → MoOCl₂* + Cl* + Cl*) at about -4.5 eV in r²SCAN+rVV10, below the bound molecule and every product on the surface that is given. No path to it is given, so the molecule may be held more firmly than these values and rates suggest.", "r²SCAN+rVV10": -2.4, "rev-vdW-DF2": -1.75, "optB88-vdW": -1.72}, {"member": "Ru(tmm)(CO)₃ [tricarbonyl(trimethylenemethane)ruthenium]", "note": "Its binding on O-covered Mo has these doubts. The lowest pose, at -1.82 eV in r²SCAN+rVV10, has one of the molecule's own bonds open. It isn't taken as the bound molecule, as a reaction's path opens such a bond on its way. That can be easy, and a molecule that settles in that pose is held more firmly, and may face higher barriers, than is given.", "r²SCAN+rVV10": -0.15, "rev-vdW-DF2": 0.04, "optB88-vdW": 0.35}, {"member": "RuCp₂ [bis(cyclopentadienyl)ruthenium]", "r²SCAN+rVV10": 0.2, "rev-vdW-DF2": 0.26, "optB88-vdW": 0.35}, {"member": "RuO₄ [ruthenium tetroxide]", "note": "Its binding on O-covered Mo has these doubts. The face has rearranged under the bound molecule, in that 2 of its Mo–O bonds parted. The binding includes that, and no barrier to it was searched for. The bound molecule has a bond far longer than in the gas (Ru–O, by 22%), so it's only loosely called whole.", "r²SCAN+rVV10": -6.54, "rev-vdW-DF2": -5.86, "optB88-vdW": -5.7}], "agreement": {"margin": 0.05, "all methods": {"on_each_member's_sign": {"agree": 7, "disagree": 2}, "on_each_pair's_order": {"agree": 31, "disagree": 0, "too_close_to_tell": 5}}, "rev-vdW-DF2 against r²SCAN+rVV10": {"on_each_member's_sign": {"agree": 7, "disagree": 1, "too_close_to_tell": 1}, "on_each_pair's_order": {"agree": 33, "disagree": 0, "too_close_to_tell": 3}, "mean_difference": 0.358, "mean_absolute_difference_as_percent_of_the_mean_size": 21.6, "mean_absolute_difference_in_changes_between_members_as_percent_of_their_mean_size": 12.8}, "optB88-vdW against r²SCAN+rVV10": {"on_each_member's_sign": {"agree": 7, "disagree": 2}, "on_each_pair's_order": {"agree": 32, "disagree": 0, "too_close_to_tell": 4}, "mean_difference": 0.503, "mean_absolute_difference_as_percent_of_the_mean_size": 30.3, "mean_absolute_difference_in_changes_between_members_as_percent_of_their_mean_size": 12.2}}}]}